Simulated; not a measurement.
{"formula": "MnRu6Si5", "space_group": "Cmmm", "property": "relaxed structure and formation energy", "method": {"name": "r²SCAN", "program": "dft", "known_error": "On magnetic metals in our tests, it missed measured formation enthalpies by 0.08 eV per atom and volumes by 2% on average. Its competing phases and elements may have used any of our builds. Put on one zero, their energies agreed within 0.13 meV per atom in nine of ten, but about one magnetic run in fifty ended in another state."}, "notes": ["A learned potential took the relaxation's first steps, and DFT finished it. No distortion of lower symmetry was looked for, except any that an order of spins or orbitals brings, so the crystal may be unstable against one.", "The hull is built from a list of measured and predicted phases of these elements, in the same method. Most of those were relaxed by a learned potential and then loosely by DFT, which in a few left the potential's cell as it was.", "In our tests the cohesive energies of 22 transition metals missed by 0.4 eV per atom on average, and a compound carries its elements' errors in proportion.", "The states at the Fermi level are averaged over about 0.1 eV.", "A label such as Ru1 counts that element's sites, in the structure's order.", "The formation energy is relative to antiferromagnetic δ-Mn (lower in r²SCAN than its usual form), hcp Ru and diamond Si.", "Our list of phases has no other structure of this formula, so none was compared.", "r²SCAN can give a metal moments that are too large, or that the real one lacks, and can choose the wrong order."], "values": {"formation_energy_eV_per_atom": -0.631, "energy_above_hull_meV_per_atom": 5, "cohesive_energy_eV_per_atom": 5.99, "band_gap_eV": 0.0, "states_at_fermi_level_per_eV_per_atom": 0.24, "unenhanced_sommerfeld_coefficient_mJ_per_K2_per_mol_of_atoms": 0.57, "density_g_per_cm3": 8.89, "volume_Å3_per_atom": 12.49, "magnetic_order": "antiferromagnetic", "kind_of_order_is_decided_in_this_method": true, "net_moment_μB_per_formula_unit": 0.0, "dimensions_of_bonding": 3, "is_polar": false, "nearest_neighbours_Å": {"Ru–Si": 2.48, "Mn–Ru": 2.56}, "neighbours": {"Mn": "8 Ru (4 at 2.56 and 4 at 2.58 Å) and 6 Si (4 at 2.89 and 2 at 2.92 Å)", "Ru1": "6 Si (2 at 2.49, 2 at 2.51 and 2 at 2.53 Å), 2 Mn at 2.56 Å and 6 Ru (1 at 2.80, 4 at 2.95 and 1 at 3.04 Å)", "Ru2": "7 Si at 2.48 to 2.56 Å, 1 Mn at 2.58 Å and 6 Ru at 2.87 to 2.96 Å", "Si1": "8 Ru (4 at 2.49 and 4 at 2.56 Å), 2 Mn at 2.92 Å and 4 Si at 2.93 Å", "Si2": "8 Ru (2 at 2.53, 4 at 2.54 and 2 at 2.56 Å), 2 Mn at 2.89 Å and 4 Si (2 at 2.92 and 2 at 3.00 Å)", "Si3": "8 Ru (2 at 2.48, 2 at 2.51 and 4 at 2.52 Å) and 6 Si (2 at 2.90, 2 at 2.92 and 2 at 2.93 Å)"}, "lowest_mixture_of_other_formulas": [{"formula": "MnRu4Si3", "space_group": "Im-3m", "share_of_atoms": 0.667, "formation_energy_eV_per_atom": -0.624, "structure_is_from": "our own calculations"}, {"formula": "RuSi", "space_group": "P2_13", "share_of_atoms": 0.333, "formation_energy_eV_per_atom": -0.66, "structure_is_from": "the Materials Project"}], "energy_above_that_mixture_meV_per_atom": 5}, "structure": {"cell": {"a": 4.127, "b": 12.423, "c": 5.845}, "sites": [["Mn", "2a", 0, 0, 0], ["Ru", "4l", 0, 0.5, 0.2602], ["Ru", "8n", 0, 0.17, 0.2533], ["Si", "2d", 0, 0, 0.5], ["Si", "4i", 0, 0.3377, 0], ["Si", "4j", 0, 0.3323, 0.5]], "relaxed_in": "r²SCAN", "before_relaxation": {"source": "a calculated one from the Alexandria database", "space_group": "Cmmm", "cell": {"a": 4.162, "b": 12.514, "c": 5.895}, "sites": [["Mn", "2a", 0, 0, 0], ["Ru", "4l", 0, 0.5, 0.2582], ["Ru", "8n", 0, 0.1693, 0.2528], ["Si", "2d", 0, 0, 0.5], ["Si", "4i", 0, 0.3382, 0], ["Si", "4j", 0, 0.3327, 0.5]]}}, "notes_on_the_results": {"notes": ["The relaxed crystal is itself among the listed phases, one from Alexandria."]}, "run_times": {"relaxation_and_ground_state": ["The learned potential PET-OMat, first guess at the structure, which DFT may not use (12 atoms): 8 s on 4 vCPUs (AMD EPYC).", "r²SCAN single point, 6 runs (spin-polarised): from 10 s (12 atoms, 384 k-points, light settings) to 83 s (12 atoms, 576 k-points) on 4 vCPUs, summing to 4.1 min.", "r²SCAN single point, 4 runs (spin-polarised, light settings): from 9 s (24 atoms, 160 k-points) to 37 s (24 atoms, 192 k-points) on 16 vCPUs (AMD EPYC), summing to 74 s.", "r²SCAN single point (24 atoms, 210 k-points, spin-polarised, light settings): 3 s on one H100 GPU.", "r²SCAN relaxation (12 atoms, 270 k-points, spin-polarised, 5 steps): 38 s on 4 vCPUs (Intel Xeon 6975P-C).", "r²SCAN relaxation (24 atoms, 135 k-points, spin-polarised, 4 steps): 4 s on one H100 GPU.", "r²SCAN single point with band energies (24 atoms, 288 k-points, bands at 135 k-points, spin-polarised): 4 s on one H100 GPU.", "Together these used 39 vCPU-minutes and 11 s of an H100."]}}